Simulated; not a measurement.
{"fragment": "CoCl", "formula": "CoCl", "covered_by": "CH3*, 6 in the cell, or 5.4 a nm²", "face": "CoSi₂(111)", "about": "Part of a network of reactions for the thermal atomic layer deposition of CoSi2 on itself. The slab was cut from the crystal at rev-vdW-DF2's lattice (a = 5.349 Å), and is 10.7 Å thick, with its lowest 50% of atoms held and Si outermost. In rev-vdW-DF2 it had the lowest surface energy of 18 endings of 9 low-index faces that aren't polar, each in its smallest cell, at chemical potentials midway between those of the film's equilibria with its two neighbouring solids. In rev-vdW-DF2's tests of this slab with Cl, CO and an adatom, a finer k-mesh than the energies' moved an energy of adsorption by up to 0.02 eV (1.6%), a wider cell (where the site was the same) by 0.01 eV (1.2%), and more held layers by 0.09 eV (7.5%), where the percentages are of those energies' mean size.", "method": "Plane-wave PAW DFT in our DFT code. rev-vdW-DF2 made the structures and vibrations, from starts that learned potentials proposed, and r²SCAN+rVV10, optB88-vdW and RPBE are single points on those structures. optB88-vdW is close kin to rev-vdW-DF2, so their agreement shows little. RPBE has no dispersion, so it binds large fragments too weakly, to the slab and to each other. A star marks what is adsorbed. Energies are electronic, with no zero-point energy unless they say so. PET-MAD ran with D3 dispersion. The slab is Co36Si72, with its lowest 54 atoms held, in a cell of 1.12 nm² by 25 Å, with a dipole correction. Its k-mesh is 2×2 shifted for structures and 3×3 shifted for energies, which are extrapolated from a Gaussian smearing of 0.2 eV. Each energy had a search for lower electronic states. rev-vdW-DF2's also tested for a magnet, and the other methods have spin only where it found one. In a bond or a structure the slab's atoms are marked (s) and the layer's (l), and z is from the slab's highest atom under the layer alone. Atoms count as bonded within 1.22 times the sum of their covalent radii plus 0.1 Å, and hollows of different stacking aren't told apart. Wavenumbers are with the slab held still, so by the reduced mass the stretch of a bond to one of its atoms is too low, by up to about half where that atom is much the lighter. The layer is held still too, so the stretch of a heavy atom's bond to one of its light atoms can be several times too low. The layer's copies are spectators, and whatever the equation names is added to them. Every structure has that same count, which stay whole on the slab but are arranged anew, and its energy is taken against the layer alone, as its own search arranged it, which needn't be the lowest way. What is added can squeeze the spectators into the rest of a small cell, which can cost more than on a wide face at this coverage. Only a metal atom that is added, bare or in a complex, may bond to spectators, and not if one of its ligands is their like. Any other bond to one counts as another species, and so as another step. Whether such a layer would form, or last at a process's temperature, isn't tested here.", "the_layer_alone_in_rev-vdW-DF2": {"copies_by_their_bonds": {"C to 1 Si": 6}, "it_rebuilds_the_face": "It moves atoms of the slab by up to about 0.9 Å."}, "known_errors": ["Against 9 binding energies of H, O and small molecules on Ru, Rh and Ir, derived from measurements, the mean absolute error was 0.33 eV (29% of the mean size) in rev-vdW-DF2, 0.49 (43%) in r²SCAN+rVV10, 0.33 (29%) in optB88-vdW and 0.29 (25%) in RPBE. In rev-vdW-DF2, all of them were too strong. RPBE's error is mostly that of NH₃ and two alkanes, which it binds too weakly or not at all. In rev-vdW-DF2, 7 differences between them of over 0.2 eV (0.61 on average) were 25% off, and 100% had the right sign. So rev-vdW-DF2 missed our pass mark (0.2 eV and 25%, with differences under 50% off and 85% right in sign). Trends between faces are barely tested. No measured case had a halogen, a precursor or a large ligand, or was on Mo or a compound.", "In all 26 whole reactions that were checked against tabulated enthalpies (of metal halides, carbonyls and RuO₄), all four methods put the way from the gaseous precursor to the film too far uphill, by a mean 1.6 to 1.9 eV a molecule (47% to 57% of the mean size). Their spread doesn't show this error, and how it's shared among the steps is unknown.", "That check is of clean faces. Among spectators only two values were checked, water's binding among O on Ru and CO's barrier to burning among O on Rh (with 0.44 of a layer, against the measured 0.5), and the mean absolute error was 0.18 eV (20% of the mean size) in rev-vdW-DF2, 0.33 (37%) in r²SCAN+rVV10, 0.18 (21%) in optB88-vdW and 0.27 (30%) in RPBE. These are too few for a pass.", "A lower arrangement may exist. A fragment that is no step's reactant has seldom had such a start.", "Of 161 random states and tops on covered faces, a search twice as long from another seed found one lower by over 0.1 eV for 29 (18%), by 1.12 eV at most, and only a higher one for 25. It found one for 1 of the 2 that had none.", "In 14 random cases with no spin in the narrower cells, VASP's r²SCAN+rVV10 gave the saddles' heights over their two ends within 0.008 eV of this program's on average (1.0% of their mean size), and 0.04 eV at worst."], "search": "The learned potential PET-MAD relaxed 121 starts, and then 64 changes to the lowest. Another learned potential relaxed the lowest again. DFT relaxed 3 of the proposed structures.", "reaction": "Co(solid) + HCl(g) → CoCl* + 0.5 H2(g)", "its_energy_eV": {"covered": {"rev-vdW-DF2": -1.41, "r²SCAN+rVV10": -1.14, "optB88-vdW": -1.53, "RPBE": -1.0, "range": "0.53 eV, 42% of their mean size (0.39 eV without RPBE)", "signs": "agree"}, "clean": {"rev-vdW-DF2": -1.17, "r²SCAN+rVV10": -1.05, "optB88-vdW": -1.18, "RPBE": -0.95}}, "rise_from_the_clean_face_eV": {"rev-vdW-DF2": -0.25, "r²SCAN+rVV10": -0.09, "optB88-vdW": -0.36, "RPBE": -0.05, "range": "0.31 eV, 165% of their mean size (0.27 eV without RPBE)", "signs": "agree"}, "in_rev-vdW-DF2": {"bonded": "Co to 3 Co and 4 Si; Cl to 1 Si", "bonded_on_the_clean_face": "Co to 3 Co and 4 Si; Cl to 1 Si", "bonds_to_the_slab_Å": {"Co1–Si(s)": [2.2, 2.27, 2.27, 2.33], "Co1–Co(s)": [2.5, 2.66, 2.67], "Cl2–Si(s)": [2.28]}, "own_bonds_Å": {"Co1–Cl2": 2.36}, "bader_charge_e": -0.83, "bader_charges_e": {"Co1": -0.18, "Cl2": -0.64}, "work_function_eV": {"the_layer_alone": 4.23, "with_it": 4.47}, "to_the_nearest_spectators_Å": ["Cl2–H(l) 2.79", "Cl2–H(l) 3.09", "Cl2–H(l) 3.55"], "structure_Å": "Co1 0.00 0.00 0.56; Cl2 -0.02 -1.74 2.15; Si(s) 0.01 0.10 -1.64; Co(s) -1.82 -1.11 -1.04; Co(s) 1.84 -1.11 -1.03; Co(s) 0.00 2.18 -0.66; Si(s) 0.00 -2.24 -0.08; Si(s) -1.93 1.09 0.07; Si(s) 1.93 1.08 0.07; H(l) 2.70 -2.34 2.23; H(l) -1.47 -4.47 2.28; H(l) 2.26 -4.46 2.28"}, "notes_on_the_results": {"doubts": ["CoCl*, with the layer, moves an atom of the slab by about 0.86 Å, so it doesn't simply lie on the face as that was cut."]}, "run_times": ["a search for a fragment's layers with the learned potential PET-MAD (168 atoms): 4,833 s on 16 vCPUs (AMD EPYC).", "anneals by molecular dynamics, and relaxations with a learned potential, and not DFT (132 atoms): 98 s on one shared H100.", "relaxations with a learned potential, and not DFT, 2 runs (132 to 134 atoms): 1 to 2 s each on one shared H100.", "rev-vdW-DF2 relaxation of a slab in our DFT code, 8 runs (132 to 134 atoms): 60 to 611 s each on 16 vCPUs (AMD EPYC, Intel Xeon).", "rev-vdW-DF2 single point on a slab in our DFT code, with a search for lower electronic states, 4 runs (132 to 134 atoms): 62 to 531 s each on 16 vCPUs (AMD EPYC, Intel Xeon).", "a search for a fragment's poses with the learned potential PET-MAD (110 atoms): 263 s on 16 vCPUs (AMD EPYC).", "a search for a fragment's poses among spectators with the learned potential PET-MAD (134 atoms): 1,256 s on 16 vCPUs (AMD EPYC).", "r²SCAN+rVV10 single point on a slab in our DFT code, with a search for lower electronic states, 2 runs (132 to 134 atoms): 342 to 630 s each on 16 vCPUs (Intel Xeon).", "optB88-vdW single point on a slab in our DFT code, with a search for lower electronic states, 2 runs (132 to 134 atoms): 59 to 123 s each on 16 vCPUs (AMD EPYC, Intel Xeon).", "RPBE single point on a slab in our DFT code, with a search for lower electronic states, 2 runs (132 to 134 atoms): 41 to 68 s each on 16 vCPUs (AMD EPYC, Intel Xeon).", "rev-vdW-DF2 force constants of an adsorbate by finite differences in our DFT code (134 atoms): 355 s on 16 vCPUs (Intel Xeon)."]}